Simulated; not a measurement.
{"formula": "Nb12ZnAl3", "space_group": "Pmmm", "property": "optical response and colour of a metal", "method": {"name": "r²SCAN", "program": "dft", "known_error": "In our tests on 21 metals, its reflectance near 633 nm missed the measured one by 4 percentage points in the median, but by 19 to 28 in copper, TiN and AuAl₂, and in an earlier test by 38 in VN."}, "notes": ["The spectrum is that of independent particles, without local fields or spin–orbit coupling. The free electrons' damping isn't calculated, but taken as 0.1 eV. The transitions between bands are smeared by 0.1 eV, and their lifetimes, which would smooth peaks and dips, are left out.", "A reflectance is a flat surface's at normal incidence, and the colour is that of its mirror reflection in daylight. They and ε are means over polarisations. The film is free-standing and has that mean ε, and the sunlight is AM1.5G. The sphere is far smaller than the wavelength, and a value for a range is a mean over photon energy. The dip is the lowest clear local minimum from 390 to 750 nm, and its place is only rough.", "The lowest plasmon is taken as the first energy at which ε₁ rises through zero with an ε₂ under 2, or under 5 if that zero is sharp. The strongest peak of energy loss can lie far higher. Over 8 eV ε₁ often grazes zero, so the plasmon can be many eV wide, and another zero could have counted. Its energy hasn't been tested against measurement."], "values": {"unscreened_plasma_energy_of_free_electrons_eV": 3.58, "polarisation_of_plasmon_and_onset": "none, as they are those of the mean ε", "lowest_plasmon_eV": 19.01, "interband_onset_eV": null, "reflectance_percent": {"450 nm": 55, "550 nm": 60, "633 nm": 61, "650 nm": 62}, "permittivity_at_633_nm": {"ε1": -4.0, "ε2": 28}, "dip_in_reflectance": {"wavelength_nm": 480, "reflectance_percent": 53}, "interband_ε2": {"0.5 eV": 135, "0.75 eV": 58, "1 eV": 32, "1.25 eV": 31, "1.5 eV": 32, "2 eV": 27, "3 eV": 21, "5 eV": 11}, "plasmonic_quality_−ε1/ε2_at_633_nm": 0.14, "colour_CIELAB": {"L*": 81, "a*": 1, "b*": 4, "C*": 4}, "sunlight_absorbed_by_an_opaque_piece_percent": 35, "daylight_through_a_10_nm_film_percent": 18, "width_of_hyperbolic_range_eV": 0.0, "absorption_of_a_small_sphere_in_water_um2_per_um3": {"400 to 700 nm": 12, "700 to 1350 nm": 4.4}, "mean_interband_ε2_from_800_to_2500_nm": 50}, "structure": {"cell": {"a": 5.174, "b": 5.183, "c": 10.334}, "sites": [["Nb", "2i", 0.2521, 0, 0], ["Nb", "2j", 0.2464, 0, 0.5], ["Nb", "2r", 0, 0.5, 0.1241], ["Nb", "2r", 0, 0.5, 0.3717], ["Nb", "4v", 0.5, 0.2469, 0.2491], ["Zn", "1f", 0.5, 0.5, 0], ["Al", "1h", 0.5, 0.5, 0.5], ["Al", "2q", 0, 0, 0.2504]], "relaxed_in": "r²SCAN", "starting_structure": "a calculated one from the Alexandria database"}, "ground_state": {"method": "r²SCAN", "program": "dft", "energy_above_hull_meV_per_atom": 46, "magnetic_order": "none"}, "notes_on_the_results": {"notes": ["The mean ε₁ first rises through zero at 2.58 eV, but with an ε₂ of 19 that is too damped to count as a plasmon. The lowest zero that is sharp, or has little loss, is the plasmon at 19.01 eV.", "The mean ε₂ of the transitions between bands is already over 1 at 0.3 eV, the lowest energy that is looked at, so no onset is given. A clear window, in which it stays under 1 just above the plasmon, is looked for only where the plasmon lies under 5 eV.", "The absorption of a small sphere of it in water has no strong, clear peak between 0.5 and 5 eV, but rises to 48 μm² per μm³ by 5 eV. The sphere's plasmon needs ε₁ near −3.5 and a small ε₂."]}, "run_times": {"this_property": ["r²SCAN single point with independent-particle optics (16 atoms, 216 k-points, 233 bands, k·p interpolation between the k-points): 6.2 min on 4 vCPUs (Intel Xeon)."]}}